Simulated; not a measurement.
{"formula": "Pd5Au6In", "space_group": "Cmmm", "property": "relaxed structure and formation energy", "method": {"name": "r²SCAN", "program": "dft", "known_error": "On alloys and other crystals with few anions or none in our tests, it missed measured formation enthalpies by 0.05 eV per atom and volumes by 1.5% on average. Its competing phases and elements may have used any of our builds. Put on one zero, their energies agreed within 0.13 meV per atom in nine of ten, but about one magnetic run in fifty ended in another state."}, "notes": ["A learned potential took the relaxation's first steps, and DFT finished it. No distortion of lower symmetry was looked for, except any that an order of spins or orbitals brings, so the crystal may be unstable against one.", "The values with spin–orbit coupling rest on a further run, with no atom moved. All the others leave it out.", "The hull is built from a list of measured and predicted phases of these elements, in the same method. Most of those were relaxed by a learned potential and then loosely by DFT, which in a few left the potential's cell as it was.", "In our tests the cohesive energies of 22 transition metals missed by 0.4 eV per atom on average, and a compound carries its elements' errors in proportion.", "The states at the Fermi level are averaged over about 0.1 eV.", "A label such as Pd1 counts that element's sites, in the structure's order.", "The formation energy is relative to fcc Pd (ferromagnetic in r²SCAN, unlike the real metal; the moments lower that metal by about 10 meV per Pd atom), fcc Au and tetragonal In.", "Our list of phases has no other structure of this formula, so none was compared."], "values": {"formation_energy_eV_per_atom": -0.2, "energy_above_hull_meV_per_atom": 40, "cohesive_energy_eV_per_atom": 3.82, "band_gap_eV": 0.0, "states_at_fermi_level_per_eV_per_atom": 0.39, "unenhanced_sommerfeld_coefficient_mJ_per_K2_per_mol_of_atoms": 0.91, "density_g_per_cm3": 15.28, "volume_Å3_per_atom": 16.56, "magnetic_order": "none", "formation_energy_with_spin_orbit_eV_per_atom": -0.206, "band_gap_with_spin_orbit_eV": 0.0, "states_at_fermi_level_with_spin_orbit_per_eV_per_atom": 0.4, "dimensions_of_bonding": 3, "is_polar": false, "nearest_neighbours_Å": {"Pd–Au": 2.79, "Pd–In": 2.86}, "neighbours": {"Pd1": "8 Au (4 at 2.80 and 4 at 2.84 Å) and 4 Pd at 2.90 Å [cuboctahedron]", "Pd2": "8 Au (2 at 2.79, 2 at 2.80 and 4 at 2.84 Å) and 4 Pd (2 at 2.88 and 2 at 2.90 Å) [cuboctahedron]", "Pd3": "2 In at 2.86 Å, 8 Au (2 at 2.86, 4 at 2.87 and 2 at 2.88 Å) and 2 Pd at 2.97 Å [cuboctahedron]", "Au1": "6 Pd (2 at 2.79, 2 at 2.80 and 2 at 2.86 Å), 2 In at 2.91 Å and 4 Au at 2.91 Å [cuboctahedron]", "Au2": "7 Pd at 2.80 to 2.88 Å, 4 Au (2 at 2.86 and 2 at 2.91 Å) and 1 In at 2.87 Å [cuboctahedron]", "In": "4 Pd at 2.86 Å and 8 Au (4 at 2.87 and 4 at 2.91 Å) [cuboctahedron]"}, "lowest_mixture_of_other_formulas": [{"formula": "Pd4Au3In", "space_group": "I4/mmm", "share_of_atoms": 0.6, "formation_energy_eV_per_atom": -0.313, "structure_is_from": "Alexandria"}, {"formula": "Pd3Au8", "space_group": "C2/m", "share_of_atoms": 0.367, "formation_energy_eV_per_atom": -0.099, "structure_is_from": "Alexandria"}, {"formula": "Pd2AuIn", "space_group": "P4/mmm", "share_of_atoms": 0.033, "formation_energy_eV_per_atom": -0.478, "structure_is_from": "OQMD"}], "energy_above_that_mixture_meV_per_atom": 40}, "structure": {"cell": {"a": 4.109, "b": 12.23, "c": 7.91}, "sites": [["Pd", "2a", 0, 0, 0], ["Pd", "4i", 0, 0.3325, 0], ["Pd", "4j", 0, 0.3378, 0.5], ["Au", "4l", 0, 0.5, 0.2399], ["Au", "8n", 0, 0.1687, 0.2473], ["In", "2d", 0, 0, 0.5]], "relaxed_in": "r²SCAN", "before_relaxation": {"source": "a calculated one from the Alexandria database", "space_group": "Cmmm", "cell": {"a": 4.117, "b": 12.316, "c": 8.075}, "sites": [["Pd", "2a", 0, 0, 0], ["Pd", "4i", 0, 0.3327, 0], ["Pd", "4j", 0, 0.3375, 0.5], ["Au", "4l", 0, 0.5, 0.2403], ["Au", "8n", 0, 0.1687, 0.2472], ["In", "2d", 0, 0, 0.5]]}}, "notes_on_the_results": {"notes": ["The relaxed crystal is itself among the listed phases, one from Alexandria.", "No lower state came from starting with parallel spins."]}, "run_times": {"relaxation_and_ground_state": ["The learned potential PET-MAD, first guess at the structure, which DFT may not use (12 atoms): 13 s on 4 vCPUs (AMD EPYC).", "r²SCAN single point, 5 runs (12 atoms): from 9 s (48 k-points, spin-polarised) to 49 s (432 k-points) on 4 vCPUs, summing to 2.1 min.", "r²SCAN relaxation (12 atoms, 216 k-points, 6 steps): 30 s on 16 vCPUs (Intel Xeon).", "r²SCAN single point with band energies (12 atoms, 240 k-points, bands at 217 k-points): 14 s on 16 vCPUs (AMD EPYC).", "r²SCAN single point with density of states (12 atoms, 96 k-points, 768-point k-mesh for the density of states): 33 s on 16 vCPUs (Intel Xeon).", "r²SCAN+SOC single point with density of states (12 atoms, 96 k-points, 768-point k-mesh for the density of states): 79 s on 16 vCPUs (Intel Xeon).", "Together these used 51 vCPU-minutes."]}}